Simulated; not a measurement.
{"formula": "CdTeO3", "space_group": "Pnma", "property": "relaxed structure and ground state", "method": {"name": "LDA", "program": "dft", "in_general": "The crystal is relaxed with density functional theory in a plane-wave PAW code, using LDA, the local density approximation, with spin. DFT starts from a learned potential's guess (PET-MAD or PET-OMat) where that lies near the starting structure, and from the starting structure too where the guess goes far. A few collinear magnetic orders are tried wherever a moment survives, and the relaxation keeps the starting symmetry unless such an order lowers it. All this is at 0 K, for perfectly ordered crystals, without zero-point energy, spin–orbit coupling, a Hubbard U or long-range dispersion forces.", "caveats": ["Its PAW files were made for PBE, and in tests two programs' LDA formation energies typically differed by 0.01 eV per atom, and by 0.02 in oxides."]}, "structure": {"cell": {"a": 7.232, "b": 14.268, "c": 10.874}, "sites": [["Cd", "8d", 0.0418, -0.0008, 0.2311], ["Cd", "8d", 0.2052, 0.1316, 0.984], ["Te", "4c", 0.2037, 0.25, 0.2391], ["Te", "4c", 0.4223, 0.25, 0.7334], ["Te", "8d", 0.1787, 0.0883, 0.4992], ["O", "4c", 0.167, 0.25, 0.8557], ["O", "4c", 0.3589, 0.25, 0.1002], ["O", "8d", 0.0017, 0.6482, 0.3362], ["O", "8d", 0.0567, 0.1519, 0.1755], ["O", "8d", 0.093, 0.6047, 0.0821], ["O", "8d", 0.1291, 0.5226, 0.5912], ["O", "8d", 0.2282, 0.5063, 0.8705]], "relaxed_in": "LDA", "starting_structure": "a measured one from the Crystallography Open Database", "before_relaxation": {"space_group": "Pnma", "cell": {"a": 7.458, "b": 14.522, "c": 11.046}, "sites": [["Cd", "8d", 0.0352, 0.0007, 0.2329], ["Cd", "8d", 0.2169, 0.133, 0.98], ["Te", "4c", 0.1909, 0.25, 0.2336], ["Te", "4c", 0.4254, 0.25, 0.7301], ["Te", "8d", 0.194, 0.085, 0.5002], ["O", "4c", 0.16, 0.25, 0.8448], ["O", "4c", 0.3478, 0.25, 0.0982], ["O", "8d", 0.0145, 0.6492, 0.3335], ["O", "8d", 0.0596, 0.1525, 0.1743], ["O", "8d", 0.0875, 0.5951, 0.074], ["O", "8d", 0.1376, 0.5192, 0.5932], ["O", "8d", 0.2314, 0.508, 0.8686]]}}, "values": {"volume_Å3_per_atom": 14.03, "density_g_per_cm3": 6.82, "formation_energy_eV_per_atom": -1.342, "band_gap_eV": 2.54, "least_direct_gap_eV": 2.61, "magnetic_order": "none"}, "measured": ["Measured at 293 K: a = 7.458 Å, b = 14.522 Å and c = 11.046 Å (Poupon et al., Dalton Transactions, 2017; COD 7041643). The relaxed volume is 6.2% smaller. In the measured cell, the relaxed fractional coordinates put every atom within 0.18 Å of its measured place. One Te atom's 3 nearest O in the measured crystal lie at a mean of 1.87 Å, and in the relaxed one the same atoms lie at a mean of 1.92 Å. Either the calculation or the measurement may be at fault, since published coordinates are often much less sure than the cell."], "notes_on_the_results": {"notes": ["Relaxed CdTeO₃: space group Pnma, 80 atoms in the primitive cell, 14.03 Å³ per atom, 6.82 g/cm³", "Neighbours: Cd1 and Cd2 have 7 O (6 at 2.21 to 2.41 and 1 at 2.67 to 2.84 Å). Te1 has 3 O (1 at 1.88 and 2 at 1.89 Å) [TeO₃ trigonal pyramid]. Te2 and Te3 have 4 O (3 at 1.90 to 2.02 and 1 at 2.28 to 2.37 Å). O1 has 2 Te at 2.02 and 2.28 Å and 2 Cd at 2.21 Å. O2, O4 and O5 have 1 Te at 1.88 to 1.90 Å and 2 Cd at 2.23 to 2.38 Å. O3 has 2 Te at 1.91 and 2.37 Å and 2 Cd at 2.41 and 2.67 Å. O6 has 1 Te at 1.91 Å and 3 Cd (1 at 2.28, 1 at 2.32 and 1 at 2.84 Å). O7 has 1 Te at 1.94 Å and 3 Cd (2 at 2.25 and 1 at 2.33 Å). The shortest Cd–Cd distance is 3.38 Å.", "Formation energy: −1.342 eV per atom, from hcp Cd (space group P6_3/mmc), trigonal Te (space group P3_121) and O₂ molecules.", "Magnetism: no moments survive from a start with parallel spins.", "Band gap (LDA): 2.54 eV, indirect, from Γ to the zone-boundary point k = (0, 0.5, 0.5). The least direct gap is 2.61 eV, at the zone-boundary point k = (0, 0.5, 0.5). Here k is in the reciprocal axes of the conventional cell."]}, "run_times": {"this_calculation": ["The learned potential PET-MAD, first guess at the structure, which DFT may not use (80 atoms): 26 s on 4 vCPUs (AMD EPYC).", "LDA single point, 2 runs (80 atoms): 28 s (12 k-points, spin-polarised) and 32 s (54 k-points) on 16 vCPUs (AMD EPYC).", "LDA relaxation (80 atoms, 12 k-points, 7 steps): 39 s on 16 vCPUs (Intel Xeon).", "LDA single point with band energies, 3 runs (80 atoms, 12 k-points): from 23 s (bands at 10 k-points) to 39 s (bands at 29 k-points) on 16 vCPUs (AMD EPYC), summing to 95 s.", "Together these used 53 vCPU-minutes."]}}